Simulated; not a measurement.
{"formula": "PbNpBO6", "space_group": "C2", "property": "band gap", "method": {"name": "HSE06, without phonons or spin–orbit coupling, but for the values that name the coupling", "program": "dft", "known_error": "In our three tests on gaps that end in an empty f level, HSE06 without spin–orbit coupling lay 0 to 1.1 eV above the measured optical gap."}, "notes": ["HSE06's band edges were sought on its k-mesh, at points where the ground state's bands lie at or near their edges, and where its own levels pointed to a narrower gap. So a place that symmetry doesn't fix is usually taken from those bands, and is only rough.", "The change that spin–orbit coupling makes to the gap is from HSE06 made self-consistent with it.", "Coordinates of k are in the reciprocal axes of the conventional cell."], "values": {"band_gap_eV": 1.99, "gap_type": "indirect", "valence_top_at": "zone-boundary point k = (0, 0, 0.5)", "conduction_bottom_at": "near k = (0.33, 0, 0.11)", "least_direct_gap_eV": 2.07, "least_direct_gap_at": "zone-boundary point k = (0, 0, 0.5)", "band_gap_with_spin_orbit_eV": 1.76, "least_direct_gap_with_spin_orbit_eV": 1.84}, "structure": {"cell": {"a": 4.588, "b": 10.101, "c": 5.264, "beta": 96.22}, "sites": [["Pb", "2a", 0, 0, 0], ["Np", "2b", 0, 0.7274, 0.5], ["B", "2b", 0, 0.4552, 0.5], ["O", "4c", 0.1524, 0.5477, 0.3358], ["O", "4c", 0.2226, 0.3754, 0.6513], ["O", "4c", 0.2358, 0.7393, 0.7951]], "relaxed_in": "r²SCAN", "starting_structure": "a calculated one from the Alexandria database"}, "ground_state": {"method": "r²SCAN", "program": "dft", "energy_above_hull_meV_per_atom": 126, "band_gap_eV": 0.79, "band_gap_with_spin_orbit_eV": 0.64, "magnetic_order": "none"}, "notes_on_the_results": {"notes": ["The coupling changes the ground state's gap by at most a third, and on average narrows its direct gaps by under a third of the least one, so the bands are taken not to be inverted by it."]}, "run_times": {"this_property": ["HSE06 single point with band energies (9 atoms, 135 k-points, bands at 7 k-points): 2.7 min on 16 vCPUs (Intel Xeon).", "HSE06+SOC single point with band energies (9 atoms, 135 k-points, bands at 4 k-points): 8.3 min on 16 vCPUs (Intel Xeon).", "Together these used 2.9 vCPU-hours."]}}